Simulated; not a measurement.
{"formula": "UNp2HfN4", "space_group": "P2/m", "property": "Mössbauer parameters", "of": {"nucleus": "237Np"}, "method": {"name": "r²SCAN", "program": "dft", "known_error": "In our tests its isomer shifts missed 6 measured ones by 6 mm/s on average, of a range of 92."}, "notes": ["The parameters are for atoms at rest. They are calculated with harder PAW data than usual. Velocities are for the γ ray of 59.54 keV. The coupling is eQVzz, for the ground level's tabulated quadrupole moment Q of +3886 mb (Stone, IAEA, INDC(NDS)-0833, 2021). A site's number counts its element's sites in the structure's order.", "The isomer shift is against NpAl₂, from the density at the nucleus by a straight line that is fitted to the measured shifts of 6 sites. So few sites, of which only one is in a metal, make the known error itself unsure. The one of Np(VI) was missed by 16 mm/s when it was left out of the fit. We haven't compared this nucleus's calculated couplings with measured ones.", "Spin–orbit coupling is left out, which can move the gradients at and beside U, Np and Hf. In our tests it moved some heavy elements' by next to nothing, and Bi's in Bi₂Se₃ by over half.", "The gradients are those of the magnetic state, whose order, uneven filling of the orbitals or slight distortion can give a site a gradient or an asymmetry that the structure's symmetry forbids.", "The remaining notes are on the crystal's structure and ground state.", "A partly filled 5f shell has several states in r²SCAN, and a calculation can end in one that is up to 0.1 eV per atom above the lowest, with another gap and another ranking of the magnetic orders. In our tests, r²SCAN's volumes for metals with moments on uranium, plutonium or americium ran from 6% too small to 15% too large. In our tests against measurement, r²SCAN bound U₂N₃ too strongly, by 0.12 to 0.15 eV per atom, though it had UN's formation energy right.", "The ground state's moments on uranium and neptunium are the spins alone, without the orbital moments that spin–orbit coupling brings. The real moments on uranium and neptunium, and their order, may be quite different, and in many such metals they vanish.", "DFT can miss strong correlation in the 5f bands of uranium and neptunium, so the real states at the Fermi level may be quite different.", "r²SCAN can give a metal moments that are too large, or that the real one lacks, and can choose the wrong order."], "structure": {"cell": {"a": 5.894, "b": 3.366, "c": 5.91, "beta": 108.75}, "sites": [["U", "1a", 0, 0, 0], ["Np", "1f", 0, 0.5, 0.5], ["Np", "1g", 0.5, 0, 0.5], ["Hf", "1e", 0.5, 0.5, 0], ["N", "2m", 0.269, 0, 0.7795], ["N", "2n", 0.2573, 0.5, 0.2255]], "relaxed_in": "r²SCAN", "starting_structure": "a calculated one from the Alexandria database"}, "values": {"sites": {"Np1": {"isomer_shift_mm_per_s": 5, "quadrupole_coupling_mm_per_s": null}, "Np2": {"isomer_shift_mm_per_s": -3, "quadrupole_coupling_mm_per_s": null}}, "mean_isomer_shift_mm_per_s": 1}, "ground_state": {"method": "r²SCAN", "program": "dft", "energy_above_hull_meV_per_atom": 2, "magnetic_order": "antiferromagnetic"}, "notes_on_the_results": {"notes": ["At Np1 the calculation gives a quadrupole coupling eQVzz of −25.31 mm/s, from Vzz = −12.9 at 42° to its shortest bond (to N) and η = 0.03, with Vzz in 10²¹ V/m².", "At Np2 the calculation gives a quadrupole coupling eQVzz of −42.28 mm/s, from Vzz = −21.6 at 47° to its shortest bond (to N) and η = 0.36, with Vzz in 10²¹ V/m².", "No quadrupole coupling is given as a value, since the f shell may be partly filled, and this calculation can't be relied on for which of its orbitals are filled.", "No hyperfine field is given, since at Np it usually comes mostly from the 5f electrons' orbital moment, which needs spin–orbit coupling."]}, "run_times": {"this_property": ["r²SCAN single point with electric field gradients, 2 runs (16 atoms, spin-polarised, 800 eV cutoff): 6.5 min (400 k-points) and 18 min (840 k-points) on 16 vCPUs (Intel Xeon)."]}}